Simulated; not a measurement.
{"material": "amorphous HfTiO₄ on InAlAs₂", "family": "amorphous insulators on silicon, germanium and other cubic channels", "design": {"channel": "InAlAs2", "host": "Ti", "guest": "Hf", "share": 0.5, "nitrogen": 0}, "what": "one periodic stack of amorphous HfTiO₄ and InAlAs₂(001), with two interfaces", "formula": "Al24Hf23In24Ti23As40O104", "method": "A stack is periodic, with two abrupt interfaces on InAlAs₂(001), and has no native oxide, interlayer, hydrogen or fixed charge. Both of the channel's faces end in Al and In. The insulator has just enough extra anions to take the electrons of the faces' cut bonds. The channel is an unstrained, ordered cell of eight atoms, and not a random alloy. The insulator was melted and quenched between the faces by the learned potential PET-MAD, with every mass set to 25 u, under restraints that keep the channel whole, its back bonds free of anions, the anions apart and the film unpolarised. Then r²SCAN relaxed it for up to about eight steps at one k-point, with the channel's inner planes held, and lined up the two sides by the potentials at their atoms. The insulator's edges are medians over 6 cells of the glass alone, which PET-MAD quenched and r²SCAN relaxed. They are from PBE0 with 1/ε∞ of exact exchange, in one snapshot of PET-MAD's zero-point and 300 K vibrations. The channel's edges are HSE06's at r²SCAN's lattice, with the valence edge raised as spin–orbit coupling raises r²SCAN's. The code is our DFT code, but for the channel's lattice and spin–orbit shift and the glass's ε∞, which are VASP's.", "check_against_measurements": {"summary": "This method failed its check, against internal photoemission from one group on 12 channels and photoemission from seven groups on silicon. Between channels, a change in the insulator's conduction edge over the channel's valence edge was 0.68 eV off (root mean square), where 0.5 was allowed and predicting no change gives 0.70. A change of insulator was 0.69 eV off for electrons, against 0.64, and 0.87 for holes, against 0.92. Without silica, both were about twice as far off as predicting no change. Against internal photoemission, the conduction edges of insulators other than silica lay 0.5 eV too low on silicon, on average, and 0.5 eV too high on germanium. Barriers for holes were 0.7 eV too high on average, and Al₂O₃'s and HfO₂'s on silicon 0.9 to 2.3 eV too high. Nine of the alloy channels weren't compared, SiGe among them. The channel's gap, which the barrier for electrons subtracts, is unchecked, as are the density, the permittivity and the bonds.", "properties": {}}, "caveats": ["The potential feels no long-range field, and it sets where the ions near the interface end up, and so the interface's dipole. Melting eight pairs again in r²SCAN moved their mean barriers by up to 0.7 eV, and the standard errors leave that out.", "A stack has a gap if r²SCAN gives it over 0.3 eV at its one k-point. The others are averaged in, and the mean is unsound if they are the majority.", "By our own rule, a cell is partly crystallised if its cations' strongest Bragg peak is over half a perfect crystal's. Glassy ones have 0.15 to 0.4 of it, and some lie between.", "The hybrid's gaps of these glasses can miss those of real films by about 2 eV either way. Silica's is 9.9 eV against a measured 8.9 (Afanas'ev and Stesmans, 2000)."], "this_stack": {"electron_barrier_ev": 0.725, "hole_barrier_ev": 3.046, "r2scan_gap_at_one_k_point_ev": 1.358}, "mean_of_all_stacks": {"electron_barrier_ev": 0.776, "hole_barrier_ev": 2.992, "percent_with_a_gap": 100.0}, "partly_crystallised": false, "strongest_bragg_peak_of_the_cations": 0.226, "mean_atom_of_the_channel_faces": {"bonds_to_insulator_anions": 2.188, "bonds_to_insulator_cations": 0.438, "bonds_along_the_face": 0.0, "share_with_under_four_bonds": 0.062}, "largest_force_left_ev_angstrom": 0.064, "quench_ps": 13.8, "structure_from_learned_potential": {"lattice_angstrom": [[11.771, 0.0, 0.0], [0.0, 11.771, 0.0], [0.0, 0.0, 31.114]], "sites_fractional": [["Al", 0.0297, 0.955, 0.4864], ["In", 0.2621, 0.2711, 0.4646], ["Al", 0.0128, 0.531, 0.4862], ["In", 0.2398, 0.7319, 0.4581], ["Al", 0.4693, 0.9719, 0.4701], ["In", 0.7974, 0.291, 0.4727], ["Al", 0.4902, 0.4723, 0.477], ["In", 0.7703, 0.7753, 0.4779], ["As", 0.1056, 0.3888, 0.4281], ["As", 0.3921, 0.1281, 0.4245], ["As", 0.1118, 0.879, 0.419], ["As", 0.3983, 0.6118, 0.4254], ["As", 0.6224, 0.3728, 0.428], ["As", 0.9033, 0.1247, 0.4326], ["As", 0.614, 0.8727, 0.4275], ["As", 0.8896, 0.637, 0.4275], ["Al", 0.0008, 0.2515, 0.3805], ["In", 0.2538, 0.006, 0.3774], ["Al", 0.9951, 0.7513, 0.3769], ["In", 0.2487, 0.4977, 0.3782], ["Al", 0.5076, 0.2533, 0.3785], ["In", 0.7557, 0.0104, 0.3827], ["Al", 0.5042, 0.7484, 0.3788], ["In", 0.7546, 0.5088, 0.3811], ["As", 0.1142, 0.125, 0.331], ["As", 0.3858, 0.375, 0.331], ["As", 0.1142, 0.625, 0.331], ["As", 0.3858, 0.875, 0.331], ["As", 0.6142, 0.125, 0.331], ["As", 0.8858, 0.375, 0.331], ["As", 0.6142, 0.625, 0.331], ["As", 0.8858, 0.875, 0.331], ["Al", 0.0, 0.0, 0.2837], ["In", 0.25, 0.25, 0.2837], ["Al", 0.0, 0.5, 0.2837], ["In", 0.25, 0.75, 0.2837], ["Al", 0.5, 0.0, 0.2837], ["In", 0.75, 0.25, 0.2837], ["Al", 0.5, 0.5, 0.2837], ["In", 0.75, 0.75, 0.2837], ["As", 0.1142, 0.375, 0.2364], ["As", 0.3858, 0.125, 0.2364], ["As", 0.1142, 0.875, 0.2364], ["As", 0.3858, 0.625, 0.2364], ["As", 0.6142, 0.375, 0.2364], ["As", 0.8858, 0.125, 0.2364], ["As", 0.6142, 0.875, 0.2364], ["As", 0.8858, 0.625, 0.2364], ["Al", 0.0, 0.25, 0.1892], ["In", 0.25, 0.0, 0.1892], ["Al", 0.0, 0.75, 0.1892], ["In", 0.25, 0.5, 0.1892], ["Al", 0.5, 0.25, 0.1892], ["In", 0.75, 0.0, 0.1892], ["Al", 0.5, 0.75, 0.1892], ["In", 0.75, 0.5, 0.1892], ["As", 0.1142, 0.125, 0.1419], ["As", 0.3858, 0.375, 0.1419], ["As", 0.1142, 0.625, 0.1419], ["As", 0.3858, 0.875, 0.1419], ["As", 0.6142, 0.125, 0.1419], ["As", 0.8858, 0.375, 0.1419], ["As", 0.6142, 0.625, 0.1419], ["As", 0.8858, 0.875, 0.1419], ["Al", 0.0054, 0.9993, 0.092], ["In", 0.2516, 0.246, 0.093], ["Al", 0.9992, 0.4962, 0.095], ["In", 0.2463, 0.7608, 0.0913], ["Al", 0.4951, 0.9992, 0.0944], ["In", 0.7576, 0.2445, 0.0957], ["Al", 0.4939, 0.5038, 0.096], ["In", 0.7576, 0.7451, 0.0954], ["As", 0.0978, 0.3591, 0.0477], ["As", 0.3726, 0.1097, 0.043], ["As", 0.1079, 0.8766, 0.0389], ["As", 0.3846, 0.6279, 0.0469], ["As", 0.6144, 0.3718, 0.0548], ["As", 0.896, 0.1326, 0.0455], ["As", 0.6125, 0.8685, 0.0531], ["As", 0.9009, 0.6269, 0.0454], ["Al", 0.0053, 0.2362, 0.987], ["In", 0.2071, 0.0255, 0.9849], ["Al", 0.9892, 0.749, 0.9847], ["In", 0.2078, 0.522, 0.0147], ["Al", 0.4936, 0.253, 0.0097], ["In", 0.765, 0.9823, 0.0133], ["Al", 0.5336, 0.7266, 0.0007], ["In", 0.7294, 0.5224, 0.0149], ["O", 0.5742, 0.1925, 0.9696], ["O", 0.6327, 0.6321, 0.9833], ["O", 0.8079, 0.9315, 0.6373], ["Hf", 0.1361, 0.3977, 0.7365], ["Hf", 0.1376, 0.4776, 0.5885], ["O", 0.2295, 0.2543, 0.5337], ["Hf", 0.5376, 0.3063, 0.8437], ["Hf", 0.9171, 0.9014, 0.6888], ["O", 0.0069, 0.7257, 0.8081], ["Hf", 0.652, 0.9902, 0.6538], ["O", 0.62, 0.1483, 0.7677], ["Ti", 0.3433, 0.4306, 0.6538], ["O", 0.3273, 0.2332, 0.921], ["O", 0.3284, 0.7479, 0.5419], ["Hf", 0.2329, 0.8405, 0.862], ["Ti", 0.0428, 0.7227, 0.5443], ["O", 0.7532, 0.5361, 0.5671], ["O", 0.6608, 0.588, 0.8038], ["Ti", 0.1638, 0.9451, 0.6411], ["O", 0.9999, 0.2152, 0.5848], ["O", 0.5272, 0.0172, 0.5189], ["O", 0.3228, 0.7691, 0.9115], ["O", 0.3547, 0.146, 0.7454], ["Hf", 0.2268, 0.6237, 0.9244], ["O", 0.4192, 0.6258, 0.7687], ["O", 0.4578, 0.4119, 0.5969], ["O", 0.1321, 0.6522, 0.5846], ["O", 0.1237, 0.6614, 0.9762], ["Ti", 0.8391, 0.8986, 0.5609], ["Ti", 0.6082, 0.1083, 0.9246], ["Ti", 0.45, 0.5531, 0.8804], ["O", 0.6314, 0.1993, 0.8796], ["O", 0.7293, 0.8095, 0.5432], ["O", 0.8778, 0.8654, 0.9841], ["Hf", 0.8284, 0.8867, 0.9206], ["Ti", 0.7785, 0.4787, 0.8256], ["O", 0.1243, 0.8586, 0.5181], ["O", 0.8637, 0.1656, 0.7503], ["O", 0.7973, 0.6053, 0.8634], ["O", 0.932, 0.0032, 0.9004], ["O", 0.4743, 0.0258, 0.9083], ["O", 0.8995, 0.8966, 0.5017], ["Ti", 0.0299, 0.1871, 0.6487], ["O", 0.0721, 0.3121, 0.6787], ["Ti", 0.5159, 0.6743, 0.6614], ["Hf", 0.5488, 0.4971, 0.7698], ["O", 0.8031, 0.4633, 0.6885], ["O", 0.4922, 0.8238, 0.9635], ["O", 0.6491, 0.3939, 0.6261], ["O", 0.4531, 0.4803, 0.8257], ["O", 0.2338, 0.8594, 0.6005], ["O", 0.5318, 0.0543, 0.6951], ["O", 0.5835, 0.8261, 0.6829], ["Ti", 0.8755, 0.4679, 0.5494], ["O", 0.3099, 0.0343, 0.5569], ["O", 0.2464, 0.3484, 0.6104], ["O", 0.3962, 0.5599, 0.9361], ["Hf", 0.8177, 0.2003, 0.5904], ["Ti", 0.9562, 0.3684, 0.899], ["O", 0.8583, 0.8113, 0.8614], ["Hf", 0.2921, 0.2254, 0.7947], ["Ti", 0.9348, 0.4121, 0.6662], ["Hf", 0.0716, 0.0854, 0.8811], ["O", 0.0899, 0.9206, 0.8476], ["O", 0.6237, 0.6163, 0.7199], ["Ti", 0.3463, 0.3639, 0.555], ["O", 0.7939, 0.313, 0.5459], ["Hf", 0.966, 0.665, 0.8726], ["O", 0.6579, 0.3822, 0.8077], ["O", 0.1143, 0.6452, 0.492], ["O", 0.1295, 0.7144, 0.8839], ["O", 0.0878, 0.1377, 0.9588], ["O", 0.526, 0.6877, 0.8675], ["Hf", 0.5893, 0.5336, 0.5823], ["Ti", 0.3396, 0.1133, 0.8873], ["O", 0.1375, 0.0875, 0.6156], ["O", 0.0513, 0.4465, 0.5355], ["O", 0.815, 0.0556, 0.5625], ["O", 0.8888, 0.5121, 0.786], ["O", 0.8816, 0.2552, 0.6494], ["O", 0.0633, 0.8507, 0.6657], ["Ti", 0.2709, 0.8874, 0.5353], ["O", 0.9665, 0.8243, 0.5792], ["Hf", 0.9402, 0.9022, 0.8136], ["Hf", 0.3032, 0.6992, 0.6034], ["O", 0.9311, 0.6231, 0.5307], ["O", 0.5953, 0.3853, 0.7203], ["Ti", 0.6567, 0.4826, 0.679], ["O", 0.0036, 0.0722, 0.6852], ["Hf", 0.6983, 0.7697, 0.7352], ["O", 0.2284, 0.0028, 0.9108], ["O", 0.6632, 0.8467, 0.8905], ["O", 0.4177, 0.1842, 0.8409], ["Ti", 0.545, 0.2742, 0.6208], ["Ti", 0.0051, 0.1136, 0.7589], ["Hf", 0.2826, 0.5614, 0.8013], ["O", 0.4677, 0.209, 0.5745], ["O", 0.4546, 0.3177, 0.7793], ["O", 0.8729, 0.7416, 0.7108], ["O", 0.4544, 0.2756, 0.666], ["O", 0.7851, 0.9888, 0.8096], ["O", 0.9655, 0.4626, 0.6124], ["O", 0.5485, 0.533, 0.5217], ["O", 0.1353, 0.5651, 0.7655], ["O", 0.2578, 0.5531, 0.637], ["O", 0.0785, 0.075, 0.5156], ["Ti", 0.4608, 0.0537, 0.5679], ["Ti", 0.1323, 0.152, 0.5588], ["O", 0.2385, 0.3906, 0.7924], ["O", 0.3773, 0.7666, 0.6605], ["Ti", 0.4245, 0.7894, 0.7933], ["O", 0.2175, 0.4539, 0.9481], ["O", 0.9731, 0.9456, 0.7507], ["O", 0.2205, 0.1285, 0.844], ["O", 0.4871, 0.3968, 0.8974], ["Hf", 0.6991, 0.7373, 0.8386], ["O", 0.8029, 0.7651, 0.7856], ["O", 0.2783, 0.4018, 0.705], ["O", 0.3974, 0.3652, 0.4961], ["O", 0.9314, 0.3324, 0.9557], ["O", 0.12, 0.2276, 0.7593], ["O", 0.3895, 0.8742, 0.7491], ["O", 0.5149, 0.9689, 0.6149], ["O", 0.4004, 0.3592, 0.9922], ["O", 0.652, 0.6144, 0.6395], ["O", 0.2719, 0.7365, 0.8117], ["O", 0.6653, 0.1566, 0.6259], ["Hf", 0.9678, 0.6329, 0.7561], ["O", 0.7433, 0.9506, 0.7181], ["O", 0.9331, 0.7317, 0.931], ["O", 0.9976, 0.0823, 0.815], ["O", 0.4732, 0.656, 0.6019], ["O", 0.587, 0.7989, 0.7867], ["O", 0.8768, 0.4458, 0.4895], ["O", 0.4649, 0.5278, 0.6739], ["Hf", 0.5016, 0.2162, 0.7291], ["Hf", 0.4906, 0.844, 0.9025], ["Ti", 0.7467, 0.0663, 0.7638], ["O", 0.2804, 0.4964, 0.5506], ["O", 0.4, 0.8864, 0.8431], ["O", 0.0193, 0.5105, 0.8894], ["O", 0.7207, 0.0132, 0.9465], ["O", 0.2904, 0.5562, 0.8663], ["O", 0.2715, 0.9869, 0.6772], ["Hf", 0.4188, 0.9204, 0.6903], ["O", 0.011, 0.5002, 0.7078], ["Ti", 0.3576, 0.3864, 0.9396], ["O", 0.8279, 0.3793, 0.8663], ["O", 0.0356, 0.2502, 0.8797], ["O", 0.3406, 0.902, 0.4818]]}, "structure_after_r2scan": {"lattice_angstrom": [[11.771, 0.0, 0.0], [0.0, 11.771, 0.0], [0.0, 0.0, 31.114]], "sites_fractional": [["Al", 0.0322, 0.9484, 0.4843], ["In", 0.2648, 0.2678, 0.4634], ["Al", 0.0147, 0.5199, 0.4857], ["In", 0.2375, 0.73, 0.4591], ["Al", 0.465, 0.9674, 0.4717], ["In", 0.7958, 0.2843, 0.4721], ["Al", 0.4918, 0.4733, 0.4762], ["In", 0.7646, 0.7635, 0.473], ["As", 0.1077, 0.3844, 0.4278], ["As", 0.3939, 0.1242, 0.4251], ["As", 0.1141, 0.8743, 0.4176], ["As", 0.3977, 0.6133, 0.4262], ["As", 0.6231, 0.3697, 0.4281], ["As", 0.9049, 0.1215, 0.4326], ["As", 0.6107, 0.8718, 0.4273], ["As", 0.8917, 0.6296, 0.4268], ["Al", 0.0003, 0.2499, 0.3801], ["In", 0.2541, 0.0055, 0.3772], ["Al", 0.9944, 0.7488, 0.3762], ["In", 0.2495, 0.4986, 0.3785], ["Al", 0.5069, 0.2519, 0.3784], ["In", 0.7551, 0.0086, 0.3827], ["Al", 0.5021, 0.748, 0.3783], ["In", 0.7531, 0.5051, 0.3803], ["As", 0.1142, 0.125, 0.331], ["As", 0.3858, 0.375, 0.331], ["As", 0.1142, 0.625, 0.331], ["As", 0.3858, 0.875, 0.331], ["As", 0.6142, 0.125, 0.331], ["As", 0.8858, 0.375, 0.331], ["As", 0.6142, 0.625, 0.331], ["As", 0.8858, 0.875, 0.331], ["Al", 0.0, 0.0, 0.2837], ["In", 0.25, 0.25, 0.2837], ["Al", 0.0, 0.5, 0.2837], ["In", 0.25, 0.75, 0.2837], ["Al", 0.5, 0.0, 0.2837], ["In", 0.75, 0.25, 0.2837], ["Al", 0.5, 0.5, 0.2837], ["In", 0.75, 0.75, 0.2837], ["As", 0.1142, 0.375, 0.2364], ["As", 0.3858, 0.125, 0.2364], ["As", 0.1142, 0.875, 0.2364], ["As", 0.3858, 0.625, 0.2364], ["As", 0.6142, 0.375, 0.2364], ["As", 0.8858, 0.125, 0.2364], ["As", 0.6142, 0.875, 0.2364], ["As", 0.8858, 0.625, 0.2364], ["Al", 0.0, 0.25, 0.1892], ["In", 0.25, 0.0, 0.1892], ["Al", 0.0, 0.75, 0.1892], ["In", 0.25, 0.5, 0.1892], ["Al", 0.5, 0.25, 0.1892], ["In", 0.75, 0.0, 0.1892], ["Al", 0.5, 0.75, 0.1892], ["In", 0.75, 0.5, 0.1892], ["As", 0.1142, 0.125, 0.1419], ["As", 0.3858, 0.375, 0.1419], ["As", 0.1142, 0.625, 0.1419], ["As", 0.3858, 0.875, 0.1419], ["As", 0.6142, 0.125, 0.1419], ["As", 0.8858, 0.375, 0.1419], ["As", 0.6142, 0.625, 0.1419], ["As", 0.8858, 0.875, 0.1419], ["Al", 0.0047, 0.9998, 0.0918], ["In", 0.2515, 0.2463, 0.0935], ["Al", 0.9986, 0.4956, 0.0945], ["In", 0.2468, 0.7593, 0.0918], ["Al", 0.4958, 0.9988, 0.0945], ["In", 0.7559, 0.2471, 0.0956], ["Al", 0.4944, 0.5032, 0.0956], ["In", 0.7565, 0.7459, 0.0955], ["As", 0.0988, 0.3578, 0.0474], ["As", 0.3715, 0.108, 0.0435], ["As", 0.1068, 0.873, 0.0392], ["As", 0.3844, 0.628, 0.0466], ["As", 0.6132, 0.3719, 0.0527], ["As", 0.8972, 0.1362, 0.0451], ["As", 0.6124, 0.8692, 0.0521], ["As", 0.897, 0.6258, 0.0451], ["Al", 0.0115, 0.2353, 0.9865], ["In", 0.2091, 0.0216, 0.9866], ["Al", 0.9856, 0.745, 0.9853], ["In", 0.211, 0.5199, 0.0139], ["Al", 0.4883, 0.253, 0.0096], ["In", 0.7662, 0.9848, 0.0139], ["Al", 0.5279, 0.7308, 0.0005], ["In", 0.7234, 0.5268, 0.0125], ["O", 0.5665, 0.1907, 0.9689], ["O", 0.6269, 0.6379, 0.9811], ["O", 0.8062, 0.9249, 0.6423], ["Hf", 0.1418, 0.3905, 0.7345], ["Hf", 0.1412, 0.4732, 0.5877], ["O", 0.2344, 0.2494, 0.5325], ["Hf", 0.5364, 0.3113, 0.8446], ["Hf", 0.9171, 0.8944, 0.6911], ["O", 0.9955, 0.721, 0.8069], ["Hf", 0.6527, 0.9885, 0.6557], ["O", 0.6287, 0.1584, 0.7664], ["Ti", 0.3489, 0.428, 0.6518], ["O", 0.3249, 0.2255, 0.9206], ["O", 0.3265, 0.7514, 0.5452], ["Hf", 0.2315, 0.8403, 0.8614], ["Ti", 0.0413, 0.7126, 0.5434], ["O", 0.7529, 0.5205, 0.567], ["O", 0.6764, 0.595, 0.7986], ["Ti", 0.1505, 0.9443, 0.6463], ["O", 0.0053, 0.191, 0.5829], ["O", 0.5228, 0.0073, 0.5215], ["O", 0.3218, 0.7549, 0.9072], ["O", 0.3603, 0.1466, 0.7454], ["Hf", 0.2066, 0.6104, 0.921], ["O", 0.4218, 0.6248, 0.7671], ["O", 0.461, 0.4099, 0.5945], ["O", 0.1315, 0.6475, 0.5849], ["O", 0.1192, 0.6562, 0.9753], ["Ti", 0.8368, 0.886, 0.5532], ["Ti", 0.6075, 0.109, 0.9243], ["Ti", 0.4402, 0.554, 0.8822], ["O", 0.6303, 0.2058, 0.8807], ["O", 0.7267, 0.7928, 0.5384], ["O", 0.8785, 0.8666, 0.9845], ["Hf", 0.8276, 0.8877, 0.922], ["Ti", 0.7876, 0.4776, 0.8253], ["O", 0.1211, 0.8461, 0.5163], ["O", 0.8739, 0.1694, 0.7479], ["O", 0.7975, 0.6031, 0.8636], ["O", 0.9353, 0.0005, 0.9003], ["O", 0.4773, 0.0229, 0.9069], ["O", 0.8983, 0.8907, 0.4968], ["Ti", 0.04, 0.1773, 0.645], ["O", 0.0761, 0.3004, 0.6784], ["Ti", 0.5177, 0.675, 0.6613], ["Hf", 0.5559, 0.5021, 0.7703], ["O", 0.8064, 0.4586, 0.686], ["O", 0.48, 0.827, 0.9637], ["O", 0.6478, 0.3954, 0.6267], ["O", 0.4596, 0.4864, 0.8263], ["O", 0.2213, 0.863, 0.6026], ["O", 0.5334, 0.0555, 0.6967], ["O", 0.5838, 0.8269, 0.6851], ["Ti", 0.8778, 0.4579, 0.549], ["O", 0.3063, 0.0348, 0.5575], ["O", 0.2515, 0.346, 0.6093], ["O", 0.3777, 0.5528, 0.9368], ["Hf", 0.8249, 0.184, 0.5889], ["Ti", 0.9795, 0.3723, 0.8994], ["O", 0.8578, 0.8117, 0.8632], ["Hf", 0.2965, 0.223, 0.7948], ["Ti", 0.9373, 0.3988, 0.6652], ["Hf", 0.0768, 0.0834, 0.883], ["O", 0.0893, 0.9225, 0.8449], ["O", 0.6236, 0.6175, 0.7185], ["Ti", 0.3497, 0.3611, 0.5531], ["O", 0.7997, 0.2985, 0.5458], ["Hf", 0.9637, 0.6666, 0.8728], ["O", 0.662, 0.3879, 0.8109], ["O", 0.1134, 0.6363, 0.4918], ["O", 0.1215, 0.7243, 0.8843], ["O", 0.0904, 0.1328, 0.9583], ["O", 0.5278, 0.6819, 0.8695], ["Hf", 0.5882, 0.5351, 0.5815], ["Ti", 0.3429, 0.1076, 0.8864], ["O", 0.1603, 0.0929, 0.6172], ["O", 0.0531, 0.4376, 0.5353], ["O", 0.8059, 0.0391, 0.5619], ["O", 0.8966, 0.5078, 0.785], ["O", 0.8882, 0.2454, 0.6471], ["O", 0.0611, 0.8326, 0.6696], ["Ti", 0.2626, 0.8866, 0.5366], ["O", 0.9608, 0.8167, 0.5763], ["Hf", 0.9326, 0.9074, 0.8154], ["Hf", 0.2992, 0.7041, 0.6061], ["O", 0.9302, 0.6119, 0.5306], ["O", 0.5988, 0.3901, 0.721], ["Ti", 0.6599, 0.4855, 0.6785], ["O", 0.011, 0.0466, 0.6738], ["Hf", 0.6951, 0.7726, 0.7382], ["O", 0.23, 0.9959, 0.9097], ["O", 0.6606, 0.8434, 0.8922], ["O", 0.4198, 0.1864, 0.8415], ["Ti", 0.5525, 0.2714, 0.62], ["Ti", 0.0098, 0.1155, 0.7639], ["Hf", 0.287, 0.5588, 0.7993], ["O", 0.4723, 0.2037, 0.5743], ["O", 0.4593, 0.3193, 0.78], ["O", 0.8693, 0.7364, 0.7168], ["O", 0.4616, 0.2744, 0.6652], ["O", 0.7887, 0.0104, 0.8125], ["O", 0.9711, 0.4517, 0.6123], ["O", 0.5492, 0.5353, 0.5209], ["O", 0.1425, 0.5629, 0.7625], ["O", 0.2614, 0.5504, 0.6356], ["O", 0.0939, 0.0608, 0.5147], ["Ti", 0.4586, 0.0494, 0.5699], ["Ti", 0.1501, 0.1384, 0.5579], ["O", 0.2424, 0.3879, 0.7907], ["O", 0.3786, 0.7685, 0.6613], ["Ti", 0.4208, 0.7897, 0.7929], ["O", 0.2052, 0.4407, 0.9477], ["O", 0.9752, 0.9541, 0.7522], ["O", 0.225, 0.1209, 0.8428], ["O", 0.4782, 0.3978, 0.8979], ["Hf", 0.6984, 0.7373, 0.8403], ["O", 0.7913, 0.7988, 0.7899], ["O", 0.2826, 0.3968, 0.7026], ["O", 0.4018, 0.3627, 0.4948], ["O", 0.9426, 0.3333, 0.954], ["O", 0.1282, 0.2224, 0.7593], ["O", 0.3895, 0.876, 0.7488], ["O", 0.509, 0.9671, 0.6183], ["O", 0.391, 0.3561, 0.9924], ["O", 0.6529, 0.6168, 0.6382], ["O", 0.2713, 0.7322, 0.8115], ["O", 0.6696, 0.153, 0.626], ["Hf", 0.9785, 0.6246, 0.7542], ["O", 0.7432, 0.9522, 0.7211], ["O", 0.9278, 0.7281, 0.9318], ["O", 0.9953, 0.0924, 0.8191], ["O", 0.4702, 0.6573, 0.6023], ["O", 0.5806, 0.7937, 0.7888], ["O", 0.8784, 0.4362, 0.4891], ["O", 0.4678, 0.5266, 0.6721], ["Hf", 0.5055, 0.2198, 0.729], ["Hf", 0.4857, 0.8385, 0.9027], ["Ti", 0.7535, 0.074, 0.7638], ["O", 0.2792, 0.4904, 0.5478], ["O", 0.399, 0.8855, 0.8426], ["O", 0.0428, 0.5212, 0.8929], ["O", 0.7222, 0.0166, 0.9463], ["O", 0.2839, 0.5482, 0.8639], ["O", 0.2614, 0.9766, 0.6818], ["Hf", 0.4171, 0.9238, 0.69], ["O", 0.0142, 0.4884, 0.7069], ["Ti", 0.3476, 0.3802, 0.9396], ["O", 0.8553, 0.3849, 0.8644], ["O", 0.0566, 0.2537, 0.8805], ["O", 0.3351, 0.899, 0.4835]]}, "definitions": "The barrier for holes is the channel's valence edge less the insulator's, and that for electrons is the insulator's conduction edge less the channel's. By our own rule, the glass's valence edge passes over one filled level for every 20 anions, which in oxides usually puts it 0.2 to 0.7 eV under the highest, and with nitrogen can put it further. Its conduction edge passes over up to as many empty levels that are spread over fewer than ten atoms.", "run_times": ["r²SCAN and HSE06 on the channel's crystal in our DFT code (8 atoms): 322 s on 16 vCPUs (Intel Xeon).", "melt, quench and vibrations of the glass with PET-MAD, 6 runs (102 atoms): 2,140 to 2,190 s each on 4 vCPUs (AMD EPYC).", "r²SCAN relaxation of the glass in our DFT code, 6 runs (102 atoms): 198 to 529 s each on 16 vCPUs (AMD EPYC, Intel Xeon).", "levels of the glass in our DFT code, once with HSE06 and twice with dielectric-dependent PBE0, 6 runs (102 atoms): 435 to 1,007 s each on 16 vCPUs (AMD EPYC, Intel Xeon).", "melt and quench of the insulator on the channel with PET-MAD, 10 runs (238 atoms): 1,167 to 1,710 s each on 16 vCPUs (AMD EPYC).", "r²SCAN relaxation of the stack in our DFT code, 10 runs (238 atoms): 309 to 554 s each on 16 vCPUs (AMD EPYC, Intel Xeon)."]}